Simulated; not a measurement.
{"formula": "NbFe3", "space_group": "Fm-3m", "property": "relaxed structure and formation energy", "method": {"name": "r²SCAN", "program": "dft", "known_error": "On magnetic metals in our tests, it missed measured formation enthalpies by 0.08 eV per atom and volumes by 2% on average. Its competing phases and elements may have used any of our builds. Put on one zero, their energies agreed within 0.13 meV per atom in nine of ten, but about one magnetic run in fifty ended in another state."}, "notes": ["A learned potential took the relaxation's first steps, and DFT finished it. No distortion of lower symmetry was looked for, except any that an order of spins or orbitals brings, so the crystal may be unstable against one.", "The hull is built from a list of measured and predicted phases of these elements, in the same method. Most of those were relaxed by a learned potential and then loosely by DFT, which in a few left the potential's cell as it was.", "In our tests the cohesive energies of 22 transition metals missed by 0.4 eV per atom on average, and a compound carries its elements' errors in proportion.", "The states at the Fermi level are averaged over about 0.1 eV.", "A label such as Fe1 counts that element's sites, in the structure's order.", "The formation energy is relative to bcc Nb and ferromagnetic bcc Fe.", "The relaxed crystal is itself among the listed phases, one from the Materials Project.", "r²SCAN puts the magnetic metals Cr, Fe and Co too low in energy beside many of their compounds, so one that has been made can seem unstable, most of all where that element is among its competing phases. In our tests, the formation energies of CoSb, Co₂P, Zr₂Co, HfCo₂, FeGe, FeSi and Cr₃Si lay about 0.1 to 0.2 eV per atom above measured ones, but those of Pt's alloys with Cr or Fe (CrPt₃, FePt, FePt₃ and Fe₃Pt) lay about as far below.", "r²SCAN can give a metal moments that are too large, or that the real one lacks, and can choose the wrong order."], "values": {"formation_energy_eV_per_atom": 0.03, "energy_above_hull_meV_per_atom": 53, "cohesive_energy_eV_per_atom": 5.08, "band_gap_eV": 0.0, "states_at_fermi_level_per_eV_per_atom": 0.64, "unenhanced_sommerfeld_coefficient_mJ_per_K2_per_mol_of_atoms": 1.51, "density_g_per_cm3": 8.27, "volume_Å3_per_atom": 13.07, "magnetic_order": "ferrimagnetic", "kind_of_order_is_decided_in_this_method": true, "net_moment_μB_per_formula_unit": 5.94, "dimensions_of_bonding": 3, "is_polar": false, "nearest_neighbours_Å": {"Fe–Fe": 2.57, "Nb–Fe": 2.57}, "neighbours": {"Nb": "14 Fe (8 at 2.57 and 6 at 2.97 Å)", "Fe1": "8 Fe at 2.57 Å and 6 Nb at 2.97 Å", "Fe2": "4 Nb at 2.57 Å and 10 Fe (4 at 2.57 and 6 at 2.97 Å)"}, "lowest_mixture_of_other_formulas": [{"formula": "NbFe5", "space_group": "F-43m", "share_of_atoms": 0.717, "formation_energy_eV_per_atom": -0.019, "structure_is_from": "Alexandria"}, {"formula": "Nb6Fe7", "space_group": "R-3m", "share_of_atoms": 0.283, "formation_energy_eV_per_atom": -0.033, "structure_is_from": "the Materials Project"}], "energy_above_that_mixture_meV_per_atom": 53}, "structure": {"cell": {"a": 5.936}, "sites": [["Nb", "4a", 0, 0, 0], ["Fe", "4b", 0.5, 0.5, 0.5], ["Fe", "8c", 0.25, 0.25, 0.25]], "relaxed_in": "r²SCAN", "before_relaxation": {"source": "a calculated one from the Open Quantum Materials Database", "space_group": "Fm-3m", "cell": {"a": 5.894}, "sites": [["Nb", "4a", 0, 0, 0], ["Fe", "4b", 0.5, 0.5, 0.5], ["Fe", "8c", 0.25, 0.25, 0.25]]}}, "notes_on_the_results": {"notes": ["Another structure of this formula, one from Alexandria in space group P6_3/mmc, lies 35 meV per atom above the crystal."]}, "run_times": {"relaxation_and_ground_state": ["The learned potential PET-OMat, first guess at the structure, which DFT may not use (4 atoms): 7 s on 4 vCPUs (AMD EPYC).", "r²SCAN single point, 4 runs (4 atoms, spin-polarised): from 9 s (6×6×6 k-mesh) to 18 s (1,024 k-points, light settings) on 4 vCPUs (Intel Xeon), summing to 56 s.", "r²SCAN relaxation (4 atoms, 9×9×9 k-mesh, spin-polarised, 6 steps): 12 s on 4 vCPUs (Intel Xeon).", "r²SCAN relaxation, 6 runs (spin-polarised): from 16 s (4 atoms, 16×16×16 k-mesh, 4 steps) to 37 s (8 atoms, 392 k-points, 7 steps) on 16 vCPUs (Intel Xeon), summing to 2.6 min.", "r²SCAN single point, 14 runs: from 5 s (4 atoms, 1,024 k-points, light settings) to 63 s (8 atoms, 864 k-points, spin-polarised) on 4 vCPUs (Intel Xeon), summing to 6.1 min.", "r²SCAN single point, 2 runs (16 atoms, spin-polarised): 11 s (256 k-points, light settings) and 27 s (420 k-points) on 16 vCPUs (Intel Xeon).", "r²SCAN single point with band energies (4 atoms, 16×16×16 k-mesh, bands at 145 k-points, spin-polarised): 19 s on 4 vCPUs (Intel Xeon).", "Together these used 83 vCPU-minutes."]}}